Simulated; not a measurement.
{"formula": "K2PdP2", "space_group": "Cmcm", "property": "surface energy and band edges", "of": {"face": "(1 1 0)", "termination": "K, with P at 0.78 Å beneath it as cut"}, "method": {"name": "r²SCAN+rVV10 on a slab, with HSE06 for the band edges that are marked so", "program": "dft", "known_error": "In our tests on ten faces, ionisation energies were on average 0.4 eV off in HSE06 and 0.8 in r²SCAN, and up to 1.1 and 1.7 too low (MgO), and seven faces' affinities 0.3 and 0.4 eV off on average, and up to 0.9 and 1.2; the surface energy is untested."}, "notes": ["The band edges are the crystal's own, and leave out the face's states in the gap.", "The cut breaks 17.8 K–P (3.23 to 3.60 Å) bonds per nm², for the two new faces together.", "The slab is bare and stoichiometric. A learned potential (PET-OMat) chose its cut and starting positions, from which r²SCAN+rVV10 relaxed it, with its middle held. A reconstruction may have been missed."], "caution": "Some of these results are doubtful; see the notes after them.", "values": {"surface_energy_J_per_m2": 0.38, "ionisation_energy_eV": 1.82, "electron_affinity_eV": 0.73, "ionisation_energy_hse06_eV": 2.23, "electron_affinity_hse06_eV": 0.45, "gap_at_face_eV": 0.91, "empty_surface_states_below_conduction_bottom_eV": 0.18, "tensile_surface_stress_averaged_over_directions_N_per_m": 0.2, "outer_atoms_move_out_from_slab_middle_A": {"K": -0.17}}, "structure": {"cell": {"a": 6.281, "b": 14.015, "c": 5.838}, "sites": [["K", "4c", 0, 0.2098, 0.25], ["K", "4c", 0, 0.5797, 0.25], ["Pd", "4a", 0, 0, 0], ["P", "8g", 0.1726, 0.8876, 0.25]], "relaxed_in": "r²SCAN+rVV10", "starting_structure": "a calculated one from the Materials Project", "slab": {"atoms": 40, "thickness_A": 22.9, "surface_cell": {"a": 5.84, "b": 7.68, "gamma": 90.0}}}, "ground_state": {"method": "r²SCAN+rVV10", "program": "dft", "energy_above_hull_meV_per_atom": 0, "magnetic_order": "none"}, "notes_on_the_results": {"notes": ["The lowest of the face's empty states lies only 0.91 eV under the vacuum level, and so may reach well outside the face.", "The remaining notes are on the crystal's structure and ground state.", "At its size, the gap in r²SCAN+rVV10 is typically 20 to 40% too narrow, by our tests, and can be under half the real one."]}, "run_times": {"this_property": ["The learned potential PET-OMat, first guess at the structure, which DFT may not use (10 atoms): 10 s on 4 vCPUs (AMD EPYC).", "The learned potential PET-OMat, screening and relaxations of candidate slabs, 3 runs (at most 128 atoms): from 67 s (1 face) to 6.9 min (14 faces) on 16 vCPUs (AMD EPYC), summing to 11 min.", "r²SCAN+rVV10 relaxation in a fixed cell, 7 runs (cell with vacuum): from 11 s (20 atoms, 9 k-points, 5 steps) to 82 s (50 atoms, 28 k-points, 7 steps) on 16 vCPUs (AMD EPYC), summing to 3.6 min.", "r²SCAN+rVV10 single point, 10 runs: from 7 s (20 atoms, 25 k-points, cell with vacuum) to 2.0 min (50 atoms, 50 k-points, cell with vacuum) on 16 vCPUs (AMD EPYC), summing to 6.6 min.", "r²SCAN+rVV10 single point, 4 runs: from 11 s (10 atoms, 5×5×5 k-mesh) to 20 s (20 atoms, 9 k-points, cell with vacuum) on 4 vCPUs (AMD EPYC), summing to 54 s.", "r²SCAN+rVV10 single point with band energies, 3 runs (cell with vacuum): from 30 s (30 atoms, 25 k-points, bands at 22 k-points) to 81 s (50 atoms, 50 k-points, bands at 18 k-points) on 16 vCPUs (AMD EPYC), summing to 2.7 min.", "r²SCAN+rVV10 single point with band energies, 2 runs (10 atoms, bands at 1 k-point): 7 s (36 k-points) and 9 s (75 k-points) on 4 vCPUs (AMD EPYC).", "HSE06 single point with band energies (10 atoms, 75 k-points, bands at 7 k-points): 18 s on 16 vCPUs (AMD EPYC).", "HSE06 single point, 2 runs (9 k-points, cell with vacuum): 22 s (20 atoms) and 55 s (30 atoms) on 16 vCPUs (AMD EPYC).", "Together these used 6.9 vCPU-hours.", "These runs were for 4 cuts of its faces together."]}}